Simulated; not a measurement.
{"formula": "CaNi6P4", "space_group": "P-6m2", "property": "electric field gradients and quadrupole couplings", "method": {"name": "r²SCAN", "program": "our DFT code", "known_error": "In our tests on 74 crystals, 83 quadrupole couplings of various elements lay typically 10% from the measured ones, and within 25% four times in five, though small ones can be far off."}, "notes": ["The gradients are for atoms at rest. Vzz is the tensor's principal value of largest size. A coupling is the size of eQVzz/h, for the isotope's tabulated quadrupole moment Q (Stone, IAEA, INDC(NDS)-0833, 2021). A site's number counts its element's sites in the structure's order."], "caution": "Some of these results are doubtful; see the notes after them.", "structure": {"cell": {"a": 6.582, "c": 3.562}, "sites": [["Ca", "1a", 0, 0, 0], ["Ni", "3j", 0.5375, 0.4625, 0], ["Ni", "3k", 0.2037, 0.7963, 0.5], ["P", "1c", "1/3", "2/3", 0], ["P", "3k", 0.8121, 0.1879, 0.5]], "relaxed_in": "r²SCAN", "starting_structure": "a calculated one from the Alexandria database"}, "values": {"sites": {"Ca": {"Vzz_1e21_V_per_m2": -1.89, "asymmetry": 0.0, "Vzz_axis": "along c", "isotope": "43Ca", "quadrupole_coupling_size_MHz": 1.86, "highest_NQR_line_MHz": 0.399}, "Ni1": {"Vzz_1e21_V_per_m2": 4.48, "asymmetry": 0.25, "isotope": "61Ni", "quadrupole_coupling_size_MHz": 17.5, "highest_NQR_line_MHz": 8.85}, "Ni2": {"Vzz_1e21_V_per_m2": 1.77, "asymmetry": 0.6, "isotope": "61Ni", "quadrupole_coupling_size_MHz": 6.94, "highest_NQR_line_MHz": 3.67}, "P1": {"Vzz_1e21_V_per_m2": -1.0, "asymmetry": 0.0}, "P2": {"Vzz_1e21_V_per_m2": 1.36, "asymmetry": 0.29}}}, "ground_state": {"method": "r²SCAN", "program": "our DFT code", "energy_above_hull_meV_per_atom": 75, "magnetic_order": "none"}, "notes_on_the_results": {"notes": ["The gradient at Ni1 and Ni2 is less sure than the known error says. In our repeats of gradients over 0.3 × 10²¹ V/m² that passed our other checks, our DFT code's and VASP's sizes differed by over a quarter at 17 of 48 sites of Ni and 12 of 44 of Ir, against 4% of all others.", "At Ni1, Ni2, P1 and P2, a coarser mesh of k-points may change the gradient by up to a quarter, or by 0.04 × 10²¹ V/m² where it is small."]}, "run_times": {"this_property": ["Our DFT code, r²SCAN single point with electric field gradients, 2 runs (11 atoms): 34 s (896 k-points) and 62 s (1,800 k-points) on 4 vCPUs (AMD EPYC)."]}}